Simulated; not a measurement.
{"film": "amorphous Ga₂O₃", "defect": "one added H", "method": "Plane-wave PAW DFT in VASP 6.6.1, with the potentials In_d, Ga_d_GW, Zn, O and H, at 450 eV, in a periodic amorphous cell of about 72 metal atoms, made self-consistent at the one k-point (¼, ¼, ¼). Each run begins with a rough one in PBEsol, which in a charged cell gives a BRMIX warning, as it starts from neutral atoms. Every run is a single point at a structure that r²SCAN relaxed in our DFT code, in a cell that a learned potential had quenched. A defect's structure is a minimum from a search about one site. It needn't be the lowest there, nor its charge the stable one. The cell has one defect for about 100 O, and a uniform background cancels any charge. Its O are matched to the perfect film's by the least movement, which also names any vacant site, and a distance from the defect is from the nearest of that site and its H. r²SCAN and LAK are meta-GGAs, and HSE06 is a screened hybrid. A shift is a core electron's binding energy, as XPS sees it, less its element's mean in the perfect cell. An initial-state shift has no hole, and is that of the depth of r²SCAN's 1s level, for the metals too. A shift with the hole comes from the cost in total energy of taking an electron from one atom's O 1s, In 3d, Ga 2p or Zn 2p shell and out of the cell, while the valence electrons relax, without spin, and the atoms and the other core electrons are held. That cost less the 1s level's depth is set against its mean over eight O, or two atoms of that metal, drawn at random from the perfect cell, and the difference is added to the initial-state shift. A defect's cell is aligned with the perfect one on the levels of the half of the atoms that lie furthest from the defect. The atoms described are any hydroxyl's O, the nearest metal to any H on metal and, where electrons are trapped, the nearby metal or pair of metals whose spheres gain most s electrons in r²SCAN. Beside an H, those must also match the metals that hold the electrons in our DFT code. If that leaves no O or no metal, the most changed one is added, which is that within 4 Å whose 1s level the defect moves most, up or down. In, Ga and Zn count as bonded to O within 2.65, 2.35 and 2.5 Å, and to H within 2.45, 2.2 and 2.25, and H to O within 1.3.", "film's_making": "The film is modelled by 8 cubic, periodic and stoichiometric cells of 180 atoms, with no surface and no hydrogen of their own. A learned potential cooled each from a melt, at 10 K/ps from 1,900 to 700 K, at no pressure. r²SCAN relaxed the cells to zero pressure, though a cube keeps a shear stress of about 1 GPa, and aged them: it put a vacancy (neutral, and +2) or a proton at each O, or a hydride beside each metal atom, relaxed, undid that and relaxed again, and kept any form that was over 0.04 eV lower with no O–O or metal–metal bond. A wider search can still find lower ones. A sputtered or ALD film isn't made so, and its structure may differ.", "known_errors": "An initial-state shift can have the wrong sign beside a defect: in our first 450 or so defects, r²SCAN's hole added 0.4 to 1.0 eV at a hydroxyl, and took 0.3 to 1.0 eV from a metal with trapped electrons, 0.2 ± 0.1 from a hydride's metal and 0.1 ± 0.2 from an O beside a vacancy. Beside a charged defect that was alone, with no free carriers, the shifts would be roughly 0.2 eV higher for each positive charge and lower for each negative one, which can be 100% of them, and that isn't added. The few drawn atoms leave the zero of the shifts with a hole unsure by about 0.04 eV, or 8% of a shift of 0.5 eV. In five defects' cells, a cutoff of 600 eV or four k-points moved r²SCAN's shifts by at most 0.01 eV, or 2% of their mean size. Between gases, such shifts were within about 5% of those of PySCF with all electrons, though each metal had only two or three gases. No larger cell was tried, and no second code has repeated a film.", "lab_check": "Against hydroxyls' measured O 1s shifts in eight crystalline hydroxides and oxyhydroxides, r²SCAN's were 14% (0.16 eV) off on average, mostly too small, which passes our bar of 25%. LAK's and HSE06's were 12% off. In amorphous InGaZnO₄, ZnGa₂O₄ and ZnAl₂O₄, seven separations of O 1s from a metal's line, less the same in that metal's own oxide, were 92% (0.23 eV) off in r²SCAN, which misses that bar, though the sources themselves scatter by 0.1 to 0.3 eV. The shifts of metal–metal bonds in GaSe and InSe had the right sign and were 33% too small, but are too few for a test. No shift at a vacancy or a hydride was checked.", "series": "XPS shifts: added H atoms in amorphous Ga₂O₃", "cell": {"name": "cell 4, site 179", "atoms_with_no_defect": "Ga72 O108", "side_Å": 12.82, "film's_density_g/cm³": 5.26}, "charge": "−1", "hydrogen_is": "a hydroxyl", "atoms_within_4_Å_of_the_defect_or_described_below,_by_their_numbers_in_this_cell,_xyz_in_Å": "H 180: 0.00 0.00 0.00; O 120: -0.01 -0.80 -0.67; O 171: 0.37 1.03 0.92; O 123: -0.27 1.81 -1.61; Ga 66: 1.78 -1.05 -1.36; Ga 49: -1.50 -1.30 -1.63; Ga 20: 0.67 0.33 2.53; Ga 30: 0.20 2.66 0.14; O 127: 2.31 -1.91 0.27; Ga 61: -2.06 1.60 -1.58; O 163: -2.87 1.08 0.03; O 161: -2.74 -1.65 -0.37; O 169: 1.51 -1.33 2.80; O 111: -2.31 0.09 -2.61; O 179: 3.21 0.14 -1.40; O 108: -0.86 0.14 3.51; Ga 43: 1.43 -3.50 0.13; O 87: -1.59 3.45 -0.12; O 149: 0.19 -3.52 1.50; O 89: 1.48 3.48 -0.96; Ga 55: -3.86 -0.47 0.64; O 122: 3.57 0.28 1.67; Ga 58: 0.93 -2.51 -3.09", "about_this_form": ["A wider search in r²SCAN has since found a lower form at this site and charge.", "Its H is bonded as at charge +1, and metals nearby trap the two further electrons. Except in Ga-rich films with no In, such forms nearly always lie over their site's form at +1 in HSE06, even with the Fermi level at the conduction edge."], "atoms": [{"line": "O 1s of atom 120", "is": "a hydroxyl's O", "neighbours_(and_how_many_O_each_metal_has)": "Ga at 1.84 Å (4 O), Ga at 1.94 Å (3 O); H at 1.044 Å", "from_the_defect_Å": 1.04, "in_the_perfect_film": "Ga at 1.84 Å (4 O), Ga at 1.88 Å (4 O), Ga at 1.98 Å (5 O)", "moved_from_there_Å": 1.24, "initial-state_shift_in_r²SCAN_eV": 0.01, "of_which_the_change_from_the_perfect_film_eV": -0.51, "shift_with_the_hole_eV": {"r²SCAN": 0.33, "LAK": 0.4, "HSE06": 0.31}}, {"line": "Ga 2p of atom 66", "is": "a metal with a share of the trapped electrons", "neighbours": "O at 1.86, 1.92 and 1.94 Å; nearest metal Ga at 2.41 Å", "from_the_defect_Å": 2.48, "in_the_perfect_film": "O at 1.84, 1.84, 1.89 and 1.90 Å; nearest metal Ga at 3.17 Å", "moved_from_there_Å": 1.13, "s_electrons_gained_in_r²SCAN": 0.15, "initial-state_shift_in_r²SCAN_eV": -0.12, "of_which_the_change_from_the_perfect_film_eV": -0.51, "shift_with_the_hole_eV": {"r²SCAN": -0.43, "LAK": -0.5, "HSE06": -0.46}}, {"line": "Ga 2p of atom 58", "is": "a metal with a share of the trapped electrons", "neighbours": "O at 1.91, 2.03, 2.05 and 2.11 Å; nearest metal Ga at 2.41 Å", "from_the_defect_Å": 4.09, "in_the_perfect_film": "O at 1.90, 1.94, 1.98, 1.99 and 2.01 Å; nearest metal Ga at 2.81 Å", "moved_from_there_Å": 0.27, "s_electrons_gained_in_r²SCAN": 0.12, "initial-state_shift_in_r²SCAN_eV": -0.04, "of_which_the_change_from_the_perfect_film_eV": -0.58, "shift_with_the_hole_eV": {"r²SCAN": -0.38, "LAK": -0.43, "HSE06": -0.43}}], "other_atoms_within_4_Å": {"columns": "the atom (and its neighbours), its distance from the defect in Å, its initial-state shift in r²SCAN, and the change in that from the perfect film, in eV", "rows": ["O 171 (Ga2, was Ga3) 1.43 -0.57 -1.40", "O 123 (Ga3) 2.44 -1.02 -0.50", "Ga 49 (4 O) 2.57 -0.02 -0.28", "Ga 20 (4 O) 2.64 -0.49 -0.42", "Ga 30 (5 O) 2.67 -0.51 -0.59", "O 127 (Ga3) 3.01 -0.26 -0.34", "Ga 61 (4 O) 3.05 -0.13 -0.23", "O 163 (Ga3) 3.07 0.09 -0.13", "O 161 (Ga3) 3.22 -0.08 -0.27", "O 169 (Ga3) 3.45 -0.01 -0.03", "O 111 (Ga3) 3.48 0.23 -0.19", "O 179 (Ga3) 3.50 0.14 -0.11", "O 108 (Ga3) 3.61 -0.34 -0.16", "Ga 43 (4 O) 3.78 -0.28 -0.23", "O 87 (Ga4) 3.80 0.24 -0.15", "O 149 (Ga3) 3.83 0.22 -0.01", "O 89 (Ga3) 3.90 -0.40 -0.19", "Ga 55 (5 O) 3.94 -0.10 -0.07", "O 122 (Ga3) 3.95 0.06 0.03"]}, "initial-state_shifts_in_r²SCAN_of_the_cell's_107_O_other_than_a_hydroxyl's": {"mean_change_from_the_perfect_film_of_the_13_within_4_Å_eV": -0.27, "greatest_eV": {"here": 0.93, "at_the_same_sites_in_the_perfect_film": 0.87}, "number_over_+0.8_eV": {"here": 1, "at_the_same_sites_in_the_perfect_film": 2}}, "rough_addition_to_the_shifts_beside_the_defect_if_it_were_alone,_with_no_background_or_free_carriers,_as_a_point_charge_in_the_film's_calculated_static_permittivity_eV": -0.24, "mean_seconds_for_one_hole_on_16_vCPUs,_with_the_last_two_starting_from_r²SCAN's_orbitals": {"the start in PBEsol": 321, "r²SCAN": 391, "LAK": 434, "HSE06": 3229}, "run_times": ["r²SCAN ground state, with core levels and field gradients, in VASP, 2 runs (180 to 181 atoms): 483 to 1,066 s each on 16 vCPUs (AMD EPYC, Intel Xeon).", "single points with a core hole in r²SCAN, then LAK, then HSE06, in VASP, 3 runs (181 atoms): 2,480 to 5,870 s each on 16 vCPUs (AMD EPYC).", "LAK ground state, with core levels and field gradients, in VASP (181 atoms): 595 s on 16 vCPUs (Intel Xeon).", "HSE06 ground state, with core levels and field gradients, in VASP (181 atoms): 2,681 s on 16 vCPUs (AMD EPYC)."]}